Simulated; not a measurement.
{"formula": "GdAuOSe", "space_group": "Cmme", "property": "magnetic ground state among collinear orders", "method": {"name": "r²SCAN", "program": "dft", "known_error": "On compounds whose moments are Gd's in our tests, it told rightly whether a magnet has a net moment or is an antiferromagnet in 74 of 88, and gave a net moment to 14 of the 68 antiferromagnets. Its competing phases and elements may have used any of our builds. Put on one zero, their energies agreed within 0.13 meV per atom in nine of ten, but about one magnetic run in fifty ended in another state."}, "notes": ["The moments are spins alone, and a site's is that within a sphere whose radius is about 0.4 of its atom's shortest bond.", "The values with spin–orbit coupling rest on a further run, with no atom moved and the spins started along c. All the others leave it out.", "With spin–orbit coupling a gap in r²SCAN is usually too narrow, so it needn't be nearer the real one than the gap without."], "caution": "Some of these results are doubtful; see the notes after them.", "values": {"magnetic_order": "antiferromagnetic", "kind_of_order_is_decided_in_this_method": true, "net_moment_μB_per_formula_unit": 0.0, "site_moments_μB": {"Gd": [6.86, -6.86]}, "with_spin_orbit": {"sizes_of_spin_moments_μB": {"Gd": 6.83}}, "without_it_on_the_same_k_points": {"sizes_of_spin_moments_μB": {"Gd": 6.86}}, "list_of_orders": [{"order": "the ground state's order (spins opposed in all of the Gd–Gd pairs at 3.62 Å, all at 6.71 Å and all at 7.84 Å)", "energy_meV_per_magnetic_atom": -4.5}, {"order": "spins opposed in all of the Gd–Gd pairs at 3.62 Å, all at 6.71 Å and none at 7.84 Å", "energy_meV_per_magnetic_atom": -4.5}, {"order": "spins opposed in half of the Gd–Gd pairs at 3.62 Å, none at 6.71 Å and none at 7.84 Å", "energy_meV_per_magnetic_atom": -3.8}, {"order": "spins opposed in half of the Gd–Gd pairs at 3.62 Å, none at 6.71 Å and all at 7.84 Å", "energy_meV_per_magnetic_atom": -3.8}, {"order": "parallel spins", "energy_meV_per_magnetic_atom": 0}]}, "structure": {"cell": {"a": 5.643, "b": 5.679, "c": 9.57}, "sites": [["Gd", "4g", 0, 0.25, 0.3824], ["Au", "4e", 0.25, 0.25, 0], ["O", "4b", 0.25, 0, 0.5], ["Se", "4g", 0, 0.25, 0.7818]], "relaxed_in": "r²SCAN", "starting_structure": "a calculated one from the Open Quantum Materials Database"}, "ground_state": {"method": "r²SCAN", "program": "dft", "energy_above_hull_meV_per_atom": 41}, "notes_on_the_results": {"notes": ["By their coarse meshes of k-points, the list's energies can be several meV off.", "Spins are opposed in all of the Gd–Gd pairs at 3.62 Å and in none at 4.00 Å. The spins form alternating (001) layers, 2.2 to 7.3 Å apart.", "This is the lowest state found from ten collinear starts. The list's distances and energies, per Gd, are from rougher runs with fewer k-points, on the structure relaxed from parallel spins. With the full k-points, and relaxed only where that promised a gain, this state lies 4.5 meV per Gd below parallel spins. Relaxing this order promised next to no gain, so its structure is the one to which the parallel start relaxed. The list leaves out further states, from −3.5 up.", "At its size, the gap in r²SCAN is typically 20 to 40% too narrow, by our tests, and can be under half the real one."]}}